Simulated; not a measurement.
{"formula": "LaRuP2", "space_group": "P2_1/m", "property": "relaxed structure and formation energy", "method": {"name": "r²SCAN", "program": "dft", "known_error": "On compounds other than oxides and halides in our tests, it missed measured formation enthalpies by 0.06 eV per atom and volumes by 1.6% on average. Its competing phases and elements may have used any of our builds. Put on one zero, their energies agreed within 0.13 meV per atom in nine of ten, but about one magnetic run in fifty ended in another state."}, "notes": ["A learned potential took the relaxation's first steps, and DFT finished it. No distortion of lower symmetry was looked for, except any that an order of spins or orbitals brings, so the crystal may be unstable against one.", "The hull is built from a list of measured and predicted phases of these elements, in the same method. Most of those were relaxed by a learned potential and then loosely by DFT, which in a few left the potential's cell as it was.", "In our tests the cohesive energies of 22 transition metals missed by 0.4 eV per atom on average, and a compound carries its elements' errors in proportion.", "The states at the Fermi level are averaged over about 0.1 eV.", "A label such as P1 counts that element's sites, in the structure's order.", "The formation energy is relative to double hcp La, hcp Ru and black P (measured enthalpies usually start from red P or else from white P, which lies higher).", "Our list of phases has no other structure of this formula, so none was compared."], "structure": {"cell": {"a": 4.069, "b": 3.983, "c": 9.94, "beta": 93.04}, "sites": [["La", "2e", 0.212, 0.25, 0.2269], ["Ru", "2e", 0.7501, 0.25, 0.5007], ["P", "2e", 0.2651, 0.25, 0.6183], ["P", "2e", 0.6474, 0.25, 0.0066]], "relaxed_in": "r²SCAN", "before_relaxation": {"source": "a calculated one from the Open Quantum Materials Database", "space_group": "P2_1/m", "cell": {"a": 4.077, "b": 3.992, "c": 9.906, "beta": 92.97}, "sites": [["La", "2e", 0.2155, 0.25, 0.2277], ["Ru", "2e", 0.7499, 0.25, 0.5009], ["P", "2e", 0.2651, 0.25, 0.6215], ["P", "2e", 0.6502, 0.25, 0.0064]]}}, "values": {"formation_energy_eV_per_atom": -1.153, "energy_above_hull_meV_per_atom": 108, "cohesive_energy_eV_per_atom": 5.4, "band_gap_eV": 0.0, "states_at_fermi_level_per_eV_per_atom": 0.42, "unenhanced_sommerfeld_coefficient_mJ_per_K2_per_mol_of_atoms": 0.98, "density_g_per_cm3": 6.23, "volume_Å3_per_atom": 20.11, "magnetic_order": "none", "dimensions_of_bonding": 3, "is_polar": false, "nearest_neighbours_Å": {"P–P": 2.32, "Ru–P": 2.32, "La–P": 2.89}, "neighbours": {"La": "8 P at 2.89 to 3.24 Å, 4 Ru (2 at 3.36, 1 at 3.39 and 1 at 3.40 Å) and 4 La (2 at 3.98 and 2 at 4.07 Å) [1 more P at 3.88 Å]", "Ru": "4 P (2 at 2.32, 1 at 2.34 and 1 at 2.35 Å), 4 Ru at 2.85 Å and 4 La (2 at 3.36, 1 at 3.39 and 1 at 3.40 Å) [RuP₄ tetrahedron, angles 105 to 120°]", "P1": "4 Ru (2 at 2.32, 1 at 2.34 and 1 at 2.35 Å) and 4 La (2 at 3.23 and 2 at 3.24 Å)", "P2": "2 P at 2.32 Å (118° apart) and 4 La (1 at 2.89, 1 at 3.09 and 2 at 3.13 Å)"}, "lowest_mixture_of_other_formulas": [{"formula": "LaRu2P2", "space_group": "I4/mmm", "share_of_atoms": 0.417, "formation_energy_eV_per_atom": -1.155, "structure_is_from": "the Materials Project"}, {"formula": "LaP", "space_group": "Fm-3m", "share_of_atoms": 0.333, "formation_energy_eV_per_atom": -1.823, "structure_is_from": "the Materials Project"}, {"formula": "RuP2", "space_group": "Pnnm", "share_of_atoms": 0.25, "formation_energy_eV_per_atom": -0.69, "structure_is_from": "the Materials Project"}], "energy_above_that_mixture_meV_per_atom": 108}, "notes_on_the_results": {"notes": ["Through its 8 P, La shares faces with 4 La, edges with 4 La and 4 Ru, and corners with 4 La and 8 Ru. Through its 4 P, Ru shares edges with 4 La and 4 Ru, and corners with 8 La and 4 Ru (Ru–P–Ru 119 to 120°).", "No lower state came from starting with parallel or opposed spins."]}, "run_times": {"relaxation_and_ground_state": ["The learned potential PET-MAD, first guess at the structure, which DFT may not use (8 atoms): 18 s on 4 vCPUs (AMD EPYC).", "r²SCAN single point, 9 runs (8 atoms): from 12 s (210 k-points, light settings) to 30 s (210 k-points, spin-polarised, light settings) on 4 vCPUs (Intel Xeon), summing to 2.7 min.", "r²SCAN single point, 5 runs: from 12 s (16 atoms, 108 k-points, spin-polarised, light settings) to 27 s (16 atoms, 100 k-points, spin-polarised, light settings) on 16 vCPUs (Intel Xeon), summing to 86 s.", "r²SCAN relaxation (8 atoms, 240 k-points, 8 steps): 16 s on 16 vCPUs (Intel Xeon).", "r²SCAN single point with band energies (8 atoms, 280 k-points, bands at 400 k-points): 14 s on 16 vCPUs (Intel Xeon).", "Together these used 43 vCPU-minutes."]}}